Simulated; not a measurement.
{"formula": "BiI2Cl", "space_group": "C2/m", "property": "relaxed structure and formation energy", "method": {"name": "r²SCAN+rVV10", "program": "dft", "known_error": "On layered crystals in our tests, it missed measured formation enthalpies by 0.08 eV per atom and volumes by 1.9% on average. Its competing phases and elements may have used any of our builds. Put on one zero, their energies agreed within 0.13 meV per atom in nine of ten, but about one magnetic run in fifty ended in another state."}, "notes": ["A learned potential took the relaxation's first steps, and DFT finished it. No distortion of lower symmetry was looked for, except any that an order of spins or orbitals brings, so the crystal may be unstable against one.", "The values with spin–orbit coupling rest on a further run, with no atom moved. All the others leave it out. In our tests on four compounds of Pb, formation energies lay 0.12 eV per atom below measured enthalpies on average without the coupling, and 0.03 below with it.", "The hull is built from a list of measured and predicted phases of these elements, in the same method. Most of those were relaxed by a learned potential and then loosely by DFT, which in a few left the potential's cell as it was.", "Without spin–orbit coupling, which lowers free atoms of Tl, Pb, Bi and Po, the cohesive energy is too high.", "The formation energy is relative to rhombohedral Bi, solid I₂ and Cl₂ molecules.", "Our list of phases has no other structure of this formula, so none was compared.", "Without spin–orbit coupling, the gap in r²SCAN+rVV10 of a compound of Pb, Bi or Po can be far wider than the real one, as it is in PbTe and Bi₂Te₃.", "With spin–orbit coupling a gap in r²SCAN+rVV10 is usually too narrow, so it needn't be nearer the real one than the gap without."], "values": {"formation_energy_eV_per_atom": -0.726, "energy_above_hull_meV_per_atom": 26, "cohesive_energy_eV_per_atom": 2.42, "band_gap_eV": 2.43, "gap_is_direct": false, "least_direct_gap_eV": 2.54, "density_g_per_cm3": 5.14, "volume_Å3_per_atom": 40.22, "magnetic_order": "none", "formation_energy_with_spin_orbit_eV_per_atom": -0.64, "band_gap_with_spin_orbit_eV": 1.52, "least_direct_gap_with_spin_orbit_eV": 1.69, "dimensions_of_bonding": 2, "is_polar": false, "nearest_neighbours_Å": {"Bi–Cl": 2.76, "Bi–I": 3.06}, "neighbours": {"Bi": "2 Cl at 2.76 Å (85° apart) and 4 I (2 at 3.06 and 2 at 3.09 Å) [BiCl₂I₄ octahedron, angles 85 to 92°]", "I": "2 Bi at 3.06 and 3.09 Å (90° apart)", "Cl": "2 Bi at 2.76 Å (95° apart)"}, "lowest_mixture_of_other_formulas": [{"formula": "BiI3", "space_group": "R-3", "share_of_atoms": 0.667, "formation_energy_eV_per_atom": -0.513, "structure_is_from": "the Materials Project"}, {"formula": "BiCl3", "space_group": "Cmc2_1", "share_of_atoms": 0.333, "formation_energy_eV_per_atom": -1.23, "structure_is_from": "our own calculations"}], "energy_above_that_mixture_meV_per_atom": 26}, "structure": {"cell": {"a": 7.493, "b": 12.503, "c": 7.265, "beta": 109}, "sites": [["Bi", "4g", 0, 0.1635, 0], ["I", "8j", 0.2528, 0.1648, 0.7389], ["Cl", "4i", 0.2066, 0, 0.2276]], "relaxed_in": "r²SCAN+rVV10", "before_relaxation": {"source": "a calculated one from the Open Quantum Materials Database", "space_group": "C2/m", "cell": {"a": 7.741, "b": 12.746, "c": 7.735, "beta": 109.98}, "sites": [["Bi", "4g", 0, 0.1635, 0], ["I", "8j", 0.2412, 0.1716, 0.7499], ["Cl", "4i", 0.2015, 0, 0.2151]]}}, "notes_on_the_results": {"notes": ["Through its 4 I and 2 Cl, Bi shares edges with 3 Bi.", "The strongest bonds, judged by their lengths, form layers, and the shortest contact between those is I–I at 4.06 Å.", "No moments survive from a start with parallel spins.", "The band gap is indirect, from a point near k = (0.23, 0.01, 0.15) to the zone-boundary point k = (0, 0, 0.5). The least direct gap lies at a point near k = (0.24, 0.01, 0.19). Here k is in the reciprocal axes of the conventional cell."]}, "run_times": {"relaxation_and_ground_state": ["The learned potential PET-MAD, first guess at the structure, which DFT may not use (8 atoms): 10 s on 4 vCPUs (AMD EPYC).", "r²SCAN+rVV10 single point, 2 runs (8 atoms, 3×3×3 k-mesh): 7 s and 23 s (spin-polarised) on 4 vCPUs (Intel Xeon).", "r²SCAN+rVV10 relaxation (8 atoms, 3×3×3 k-mesh, 7 steps): 22 s on 4 vCPUs (Intel Xeon).", "r²SCAN+rVV10 relaxation (8 atoms, 5×5×5 k-mesh, 5 steps): 13 s on 16 vCPUs (AMD EPYC).", "r²SCAN+rVV10 single point with band energies (8 atoms, 30 k-points, bands at 78 k-points): 7 s on 16 vCPUs (AMD EPYC).", "r²SCAN+rVV10 single point with band energies, 2 runs (8 atoms, 30 k-points): 16 s (bands at 34 k-points) and 17 s (bands at 39 k-points) on 4 vCPUs (Intel Xeon).", "r²SCAN+rVV10+SOC single point with band energies, 2 runs (8 atoms, 3×3×3 k-mesh): 8 s (bands at 13 k-points) and 10 s (with a search for the band edges over many further k-points) on 16 vCPUs (AMD EPYC).", "Together these used 16 vCPU-minutes."]}}